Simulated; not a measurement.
{"formula": "C6H4AgN3O3", "space_group": "P2_1/c", "property": "band gap", "method": {"name": "HSE06, without phonons or spin–orbit coupling, but for the values that name the coupling", "program": "dft", "known_error": "In our tests on 80 compounds of Cu or Ag, HSE06 missed the measured gap by 0.35 eV on average, and was usually too narrow."}, "notes": ["HSE06's band edges were sought on its k-mesh, at points where the ground state's bands lie at or near their edges, and where its own levels pointed to a narrower gap. So a place that symmetry doesn't fix is usually taken from those bands, and is only rough.", "Coordinates of k are in the reciprocal axes of the conventional cell.", "The remaining notes are on the crystal's structure and ground state.", "Another structure of this formula may hold other molecules, as an isomer does, and then isn't a form of the same compound."], "caution": "The crystal's structure or ground state is in some doubt; see the notes after the results.", "structure": {"cell": {"a": 7.104, "b": 7.145, "c": 15.535, "beta": 108.16}, "sites": [["Ag", "4e", 0.2417, 0.1797, 0.1173], ["C", "4e", 0.0529, 0.1894, 0.9039], ["C", "4e", 0.1396, 0.0057, 0.3566], ["C", "4e", 0.1457, 0.1321, 0.4253], ["C", "4e", 0.2198, 0.6705, 0.8813], ["C", "4e", 0.3075, 0.5749, 0.0366], ["C", "4e", 0.3042, 0.7117, 0.9725], ["O", "4e", 0.2495, 0.1642, 0.7582], ["O", "4e", 0.4688, 0.0165, 0.8655], ["O", "4e", 0.4702, 0.5841, 0.7599], ["N", "4e", 0.0311, 0.5492, 0.6138], ["N", "4e", 0.229, 0.095, 0.5143], ["N", "4e", 0.417, 0.0885, 0.7875], ["H", "4e", 0.0737, 0.0445, 0.2864], ["H", "4e", 0.2185, 0.7741, 0.8304], ["H", "4e", 0.3686, 0.6526, 0.4945], ["H", "4e", 0.376, 0.5997, 0.1085]], "relaxed_in": "r²SCAN+rVV10", "starting_structure": "a measured one from the Crystallography Open Database"}, "values": {"band_gap_eV": 3.69, "gap_type": "indirect, but nearly direct", "valence_top_at": "Γ", "conduction_bottom_at": "near k = (0.22, 0.31, 0.03)", "least_direct_gap_eV": 3.72, "least_direct_gap_at": "Γ", "band_gap_with_spin_orbit_eV": 3.67}, "ground_state": {"method": "r²SCAN+rVV10", "program": "dft", "energy_above_hull_meV_per_atom": 514, "band_gap_eV": 2.4, "magnetic_order": "none"}, "notes_on_the_results": {"notes": ["The gap with spin–orbit coupling is HSE06's, less the 0.02 eV that the coupling takes from the gap in r²SCAN on this structure.", "The remaining notes are on the crystal's structure and ground state.", "Another structure of this formula, a measured one (COD 2017939) in space group P-1, lies 290 meV per atom below the crystal."]}, "run_times": {"this_property": ["HSE06 single point with band energies (68 atoms, 18 k-points, bands at 7 k-points): 99 s on 32 vCPUs (Intel Xeon).", "r²SCAN single point, 2 runs (68 atoms): 7 s (18 k-points) and 14 s (60 k-points) on 16 vCPUs (AMD EPYC).", "r²SCAN single point with band energies, 2 runs (68 atoms, 18 k-points): 11 s (bands at 21 k-points) and 20 s (bands at 60 k-points) on 16 vCPUs (AMD EPYC).", "r²SCAN+SOC single point with band energies (68 atoms, 18 k-points, with a search for the band edges over many further k-points): 28 s on 16 vCPUs (AMD EPYC).", "Together these used 74 vCPU-minutes.", "Of these, the runs added for a study of the band edges with spin–orbit coupling (methods run: r²SCAN, r²SCAN+SOC) used 21 vCPU-minutes.", "A calculation may also rest on runs that weren't added for it."]}}